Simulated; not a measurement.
{"formula": "Ca2Sn3O8", "space_group": "C2/m", "property": "lattice thermal conductivity", "of": {"temperature_K": 600}, "method": {"name": "the phonons' Boltzmann equation with three-phonon, four-phonon and isotope scattering, and wave-like tunnelling between branches, on forces from r²SCAN", "program": "The DFT code, phono3py 4.13 and FourPhonon 1.3, with our own scripts for the force constants", "known_error": "In our test of r²SCAN near 300 K on 44 crystals that are bonded in three dimensions, it lay typically 13% above single crystals' measured values and 50% above polycrystals', and one in ten was off by a factor of 2."}, "notes": ["The crystal is taken as perfectly ordered, and any mixing of its elements on one kind of site, as in a solid solution, would usually lower the conductivity, and greatly if their masses differ widely.", "The conductivity is a mean over directions, for the perfect lattice as it is at 0 K, whether or not that survives to this temperature.", "The force constants were fitted to the forces in 108 randomly displaced supercells, with Born charges found by perturbation theory with r²SCAN.", "The strongest bonds set the cubic forces' share, which says little of a loosely held atom.", "The carriers' medians are weighted by the heat that each mode carries, and that of the free path needn't be the product of the other two. These medians follow whichever modes still carry the heat, so more scattering can raise them.", "Branches are counted from the lowest at each wavevector.", "The phonons' mesh has 630 wavevectors, and a listed mode's share of the heat is that of all its equivalent wavevectors together. The modes nearest Γ also stand for the longer waves that the mesh misses, so their shares, and those of the lowest frequencies, depend on the mesh.", "Tunnelling between branches is in the conductivity, and is left out of the shares of the heat and of the medians.", "The grains' walls are taken to scatter every phonon. The values by axis within one grain have the bulk crystal's tunnelling.", "An element's sites are numbered in the order in which the structure lists them.", "Wavevectors q are in the reciprocal axes of the conventional cell.", "The values leave out spin–orbit coupling.", "The remaining notes are on the crystal's structure and ground state.", "The gap in r²SCAN is typically 20 to 30% too narrow, by our tests."], "structure": {"cell": {"a": 11.362, "b": 6.349, "c": 5.335, "beta": 110.6}, "sites": [["Ca", "4i", 0.2803, 0, 0.8453], ["Sn", "2a", 0, 0, 0], ["Sn", "4h", 0, 0.2619, 0.5], ["O", "4i", 0.1013, 0, 0.4136], ["O", "4i", 0.392, 0, 0.5585], ["O", "8j", 0.1089, 0.2206, 0.8972]], "relaxed_in": "r²SCAN", "starting_structure": "a calculated one from the Materials Project"}, "values": {"conductivity_W_per_m_K": 5.0, "conductivity_by_axis_W_per_m_K": {"a": 3.9, "b": 5.5, "c": 6.0}, "principal_conductivities_W_per_m_K": [3.5, 5.5, 6.0], "isotopically_pure_conductivity_W_per_m_K": 5.1, "conductivity_in_100_nm_grains_W_per_m_K": 3.6, "conductivity_by_axis_within_one_100_nm_grain_W_per_m_K": {"a": 2.7, "b": 4.0, "c": 4.3}, "frequency_below_which_heat_is_carried_in_100_nm_grains_cm-1": {"50%": 77, "90%": 210}, "percent_of_heat_by_the_lowest_three_branches_in_100_nm_grains": 72, "lattice_thermal_diffusivity_mm2_per_s": 1.8, "isochoric_heat_capacity_MJ_per_m3_K": 2.78, "heat_carriers": {"median_free_path_nm": 29, "median_speed_km_per_s": 3.2, "median_lifetime_ps": 7.7, "percent_of_heat_capacity_that_carries_half_the_heat": 0.7}, "frequency_below_which_heat_is_carried_cm-1": {"50%": 67, "90%": 172}, "percent_of_heat_by_frequency_cm-1": {"0 to 25": 5, "25 to 50": 25, "50 to 75": 29, "75 to 100": 14, "100 to 125": 9, "125 to 150": 5, "150 to 175": 3, "175 to 200": 2, "200 to 225": 2, "225 to 250": 1, "over 250": 5}, "percent_of_heat_by_branch": {"1": 20, "2": 32, "3": 29, "4": 3, "5": 2, "6": 4, "7 to 39": 11}, "modes_that_carry_the_most_heat": [{"branch": 3, "at": "q = (0, 1/7, 0)", "equivalent_wavevectors": 2, "frequency_cm-1": 50, "speed_km_per_s": 6.5, "lifetime_ps": 24, "percent_of_heat": 3.3}, {"branch": 3, "at": "q = (1/5, 0, 0)", "equivalent_wavevectors": 2, "frequency_cm-1": 36, "speed_km_per_s": 5.7, "lifetime_ps": 39, "percent_of_heat": 3.1}, {"branch": 1, "at": "q = (1/5, 0, −1/9)", "equivalent_wavevectors": 2, "frequency_cm-1": 24, "speed_km_per_s": 3.1, "lifetime_ps": 89, "percent_of_heat": 2.5}, {"branch": 3, "at": "q = (1/5, 1/7, −1/9)", "equivalent_wavevectors": 4, "frequency_cm-1": 67, "speed_km_per_s": 6.0, "lifetime_ps": 14, "percent_of_heat": 2.5}, {"branch": 2, "at": "q = (1/5, 1/7, 0)", "equivalent_wavevectors": 4, "frequency_cm-1": 34, "speed_km_per_s": 3.7, "lifetime_ps": 35, "percent_of_heat": 2.4}, {"branch": 3, "at": "q = (0, 0, 1/9)", "equivalent_wavevectors": 2, "frequency_cm-1": 46, "speed_km_per_s": 6.4, "lifetime_ps": 20, "percent_of_heat": 2.4}, {"branch": 3, "at": "q = (0, 1/7, 1/9)", "equivalent_wavevectors": 4, "frequency_cm-1": 68, "speed_km_per_s": 6.2, "lifetime_ps": 11, "percent_of_heat": 2.2}, {"branch": 3, "at": "q = (1/5, 1/7, 0)", "equivalent_wavevectors": 4, "frequency_cm-1": 57, "speed_km_per_s": 6.0, "lifetime_ps": 11, "percent_of_heat": 1.9}], "heat_capacity_weighted_anharmonic_linewidth_percent_of_frequency": 2.9, "cubic_forces_at_classical_thermal_displacements_percent_of_harmonic": 21, "four_phonon_percent_of_heat_carrying_phonons_scattering": 6, "tunnelling_percent_of_conductivity": 9}, "ground_state": {"method": "r²SCAN", "program": "dft", "energy_above_hull_meV_per_atom": 17, "magnetic_order": "none"}, "notes_on_the_results": {"notes": ["The direction of the lowest principal value lies 3° from the normal to b and c.", "The conductivity would be 6% higher without four-phonon scattering, and unchanged in the relaxation-time approximation.", "Our own correction for the longest sound waves, which phono3py's mesh samples poorly, gives 14% of the conductivity.", "Tunnelling isn't calculated again for the mean values without four-phonon scattering, with one isotope of each element and in grains, but is held at 0.44 W/(m K).", "By the fitted force constants, the lowest optical mode at Γ is 121 cm⁻¹, with 81% of its kinetic energy on Sn (81% on Sn2) and 10% on Ca; and the lowest mode of the waves that double the cell, at the zone-boundary point q = (1, 0, 0), is 57 cm⁻¹, moving the atoms mostly along b, with 76% of its kinetic energy on Sn (57% on Sn2 and 20% on Sn1) and 22% on O.", "A separate calculation of its harmonic spectrum, by frozen waves, found no imaginary mode at its own wavevectors."]}, "run_times": {"this_property": ["Drawing of randomly displaced supercells: 2 s on 4 vCPUs (AMD EPYC).", "r²SCAN single point, 68 runs: from 6 s (39 atoms, 4 k-points) to 52 s (65 atoms, 4 k-points) on 4 vCPUs (AMD EPYC), summing to 25 min.", "r²SCAN single point, 44 runs: from 7 s (52 atoms, 2×2×2 k-mesh) to 18 s (65 atoms, 2×2×2 k-mesh) on 16 vCPUs, summing to 8.6 min.", "r²SCAN DFPT permittivity and Born charges with their ground state (13 atoms, 60 k-points, further k-points of its own for the field's response): 8 s on 16 vCPUs (AMD EPYC).", "phono3py and FourPhonon, phonon Boltzmann transport with three-phonon scattering and randomly sampled four-phonon processes, after a fit of force constants to given forces (13 atoms, 630 three-phonon q-points): 4.8 min on 16 vCPUs (Intel Xeon).", "Together these used 5.3 vCPU-hours."]}}